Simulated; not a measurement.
{"formula": "Al2Si4O11", "space_group": "P-1", "property": "Seebeck coefficient against doping and temperature", "of": {"carriers": "electrons"}, "method": {"name": "Boltzmann equation at a constant relaxation time, on HSE06's bands with spin–orbit coupling, as our own script fitted them to its levels and r²SCAN's", "program": "The DFT code and BoltzTraP2 26.3.1", "known_error": "In our only tests with gaps over 1 eV in r²SCAN, on three oxides and TiCoSb, whose gaps reach 2.2 eV, it fell short of all 14 measured coefficients, typically by a third. Our checks add no k-points between the lines that a note describes, so a value can occasionally be off by several times what they show, above all where many bands cross near an edge, as in a supercell."}, "notes": ["Each mass is that of one parabolic band with as many electrons and the same conductivity or Seebeck coefficient.", "The values without an axis are for grains of all orientations side by side. In so low a symmetry the axes are the conductivity's principal ones, which are found anew at each doping and temperature.", "While one sign of carrier conducts, the coefficient depends on how the relaxation time changes with energy, and not on its length. The second set of values has scattering in proportion to the density of states, which in doped crystals missed measurements by more, nearly always falling short, and sometimes had the wrong sign.", "The highest power factor is sought among the dopings of 10¹⁷ to 10²¹ per cm³ that give the coefficient the carriers' own sign, and leave the Fermi level within 0.5 eV of the gap.", "Doping only moves the Fermi level in the static crystal's bands, which is crude at 10²¹ per cm³. Phonon drag and polarons are left out, and whether the crystal can be so doped or so heated isn't calculated.", "The remaining notes are on the crystal's structure and ground state.", "The gap in r²SCAN+rVV10 is typically 20 to 30% too narrow, by our tests."], "caution": "Some of these results are doubtful; see the notes after them.", "values": {"net_doping_per_cm3": [1e+18, 1e+19, 1e+20, 1e+21], "seebeck_coefficient_microvolt_per_K": {"300 K": [-405, -214, -69, null], "600 K": [-495, -299, -125, null], "900 K": [-548, -351, -166, null]}, "seebeck_coefficient_with_scattering_by_density_of_states_microvolt_per_K": {"300 K": [-361, -174, -45, null], "600 K": [-449, -255, -89, null], "900 K": [-500, -304, -125, null]}, "seebeck_coefficient_by_axis_microvolt_per_K": {"best conducting": {"300 K": [-406, -215, -69, null], "600 K": [-495, -300, -125, null], "900 K": [-549, -352, -168, null]}, "second": {"300 K": [-406, -215, -69, null], "600 K": [-496, -300, -125, null], "900 K": [-549, -352, -168, null]}, "third": {"300 K": [-405, -214, -68, null], "600 K": [-494, -299, -124, null], "900 K": [-546, -349, -163, null]}}, "conductivity_over_relaxation_time_1e18_per_ohm_m_s": {"300 K": [0.055, 0.55, 5.4, null], "600 K": [0.054, 0.54, 5.3, null], "900 K": [0.053, 0.53, 5.2, null]}, "conductivity_over_relaxation_time_by_axis_1e18_per_ohm_m_s": {"best conducting": {"300 K": [0.058, 0.58, 5.6, null], "600 K": [0.057, 0.57, 5.6, null], "900 K": [0.056, 0.56, 5.5, null]}, "second": {"300 K": [0.056, 0.56, 5.5, null], "600 K": [0.055, 0.55, 5.4, null], "900 K": [0.054, 0.54, 5.3, null]}, "third": {"300 K": [0.052, 0.51, 5.0, null], "600 K": [0.05, 0.5, 4.9, null], "900 K": [0.049, 0.49, 4.8, null]}}, "fermi_level_above_the_conduction_band_bottom_eV": {"300 K": [-0.06, 0.01, 0.15, null], "600 K": [-0.17, -0.04, 0.13, null], "900 K": [-0.3, -0.12, 0.11, null]}, "conductivity_mass_in_electron_masses": {"300 K": [0.51, 0.51, 0.53, null], "600 K": [0.52, 0.52, 0.53, null], "900 K": [0.53, 0.53, 0.54, null]}, "seebeck_mass_in_electron_masses": {"300 K": [0.5, 0.5, 0.51, null], "600 K": [0.51, 0.51, 0.51, null], "900 K": [0.51, 0.51, 0.51, null]}, "highest_power_factor_over_relaxation_time_1e10_W_per_m_K2_s": {"300 K": 3.0, "600 K": 8.2, "900 K": 15}, "doping_at_that_power_factor_per_cm3": {"300 K": 3e+19, "600 K": 9e+19, "900 K": 2e+20}, "seebeck_coefficient_at_that_power_factor_microvolt_per_K": {"300 K": -134, "600 K": -132, "900 K": -137}, "gap_of_these_bands_eV": 6.11}, "structure": {"cell": {"a": 5.182, "b": 5.189, "c": 9.364, "alpha": 85.86, "beta": 79.27, "gamma": 61.36}, "sites": [["Al", "2i", 0.1879, 0.1873, -0.0002], ["Si", "2i", 0.2324, 0.5103, 0.7021], ["Si", "2i", 0.4129, 0.137, 0.2993], ["O", "1a", 0, 0, 0], ["O", "2i", 0.0613, 0.2812, 0.3687], ["O", "2i", 0.1163, 0.4895, 0.8749], ["O", "2i", 0.3998, 0.1813, 0.6319], ["O", "2i", 0.461, 0.6432, 0.6755], ["O", "2i", 0.449, 0.0757, 0.1259]], "relaxed_in": "r²SCAN+rVV10", "starting_structure": "a measured one from the Crystallography Open Database"}, "ground_state": {"method": "r²SCAN+rVV10", "program": "dft", "energy_above_hull_meV_per_atom": 56, "magnetic_order": "none"}, "notes_on_the_results": {"notes": ["The bands are r²SCAN's, corrected by a fit to HSE06's own levels at 48 k-points. Near the edges the fit misses a point that is left out of it by about 1 meV, on average.", "The bands have a gap of 6.11 eV, against a gap of 4.96 eV in r²SCAN with spin–orbit coupling.", "Within 0.3 eV of their bottom, the conduction bands have minima at Γ (one valley).", "The sums count the calculated bands' states within 1.2 eV of the band edges, with BoltzTraP2's limit on the Fermi function's argument (fd._FD_XMAX) set to 60. For the second set, our script finds the mean squared velocity at each energy in bins of 0.005 meV, on up to eight randomly shifted k-meshes.", "BoltzTraP2 interpolated the bands from 681 k-points that symmetry leaves distinct, and misses further points near the edges by about 1 meV. The crystal's lattice planes lie up to 9.2 Å apart, so each k-point near a band edge was put on a line of 16 across the zone, at right angles to those planes. As a check, the sums were repeated with lines of half as many, and with a Fourier series that is smoother from one line to the next, each time with other random shifts. That changes the given tables of Seebeck coefficients and conductivities by 1% or less, with a coefficient's size taken as at least 86 μV/K and at most 500.", "A null Seebeck coefficient at one doping is where the Fermi level would lie over 0.5 eV beyond the gap, which wasn't calculated."]}, "run_times": {"this_property": ["r²SCAN single point (17 atoms, 60 k-points): 8 s on 4 vCPUs (AMD EPYC).", "r²SCAN single point (17 atoms, 196 k-points): 7 s on 16 vCPUs (AMD EPYC).", "r²SCAN single point with band energies (17 atoms, 60 k-points, bands at 132 k-points): 7 s on 16 vCPUs (AMD EPYC).", "r²SCAN single point with band energies (17 atoms, 60 k-points, bands at 7 k-points): 7 s on 4 vCPUs (AMD EPYC).", "r²SCAN+SOC single point with band energies, 8 runs (17 atoms, 60 k-points): from 9 s (bands at 14 k-points) to 88 s (bands at 130 k-points) on 16 vCPUs, summing to 4.2 min.", "Gaussian-process model of a hybrid's correction to the bands, 3 runs: 1 to 2 s each on 4 vCPUs (AMD EPYC), summing to 5 s.", "HSE06+SOC single point with band energies, 2 runs (17 atoms, 24 k-points, light settings): 80 s (bands at 19 k-points) and 89 s (bands at 15 k-points) on 16 vCPUs (AMD EPYC).", "BoltzTraP2, band interpolation and Boltzmann transport, 3 runs (17 atoms, 4 bands): from 30 s (369 irreducible k-points) to 38 s (681 irreducible k-points) on 4 vCPUs (AMD EPYC), summing to 1.7 min.", "BoltzTraP2, band interpolation and search for valleys (17 atoms, 4 bands, 165 irreducible k-points): 7 s on 4 vCPUs (AMD EPYC).", "Together these used 2.1 vCPU-hours."]}}